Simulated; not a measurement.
{"formula": "VRhPt2", "space_group": "P4/mmm", "property": "plasma frequency and Fermi velocity", "method": {"name": "r²SCAN", "program": "The DFT code and BoltzTraP2 26.3.1", "known_error": "In our tests on 28 metals, its plasma frequencies missed the measured ones by 13% in the median and were mostly too high, most of all in the magnets Fe and FeSn, at 1.7 and 2.6 times the measured."}, "notes": ["BoltzTraP2 interpolated the bands from 765 irreducible k-points. The sums over the Fermi surface are at 300 K, without spin–orbit coupling. The plasma frequency is Drude's, unscreened. All electrons are taken to have one mean free path λ, which isn't calculated. Correlations that make electrons heavier are left out.", "These are the figures of the magnetic order that is given, and can change much with that order.", "The remaining notes are on the crystal's structure and ground state.", "r²SCAN can give a metal moments that are too large, or that the real one lacks, and can choose the wrong order."], "values": {"plasma_frequency_eV": 5.18, "rms_fermi_velocity_1e5_m_per_s": 3.89, "resistivity_times_mean_free_path_1e-16_ohm_m2": 7.87, "lowest_plasma_frequency_eV": 4.94, "highest_plasma_frequency_eV": 5.3, "resistivity_times_mean_free_path_along_best_axis_1e-16_ohm_m2": 7.62, "resistivity_times_mean_free_path_along_worst_axis_1e-16_ohm_m2": 8.41, "spin_polarisation_of_current_percent": 38}, "structure": {"cell": {"a": 3.829, "c": 3.911}, "sites": [["V", "1a", 0, 0, 0], ["Rh", "1c", 0.5, 0.5, 0], ["Pt", "2e", 0, 0.5, 0.5]], "relaxed_in": "r²SCAN", "starting_structure": "a calculated one from the Alexandria database"}, "ground_state": {"method": "r²SCAN", "program": "dft", "energy_above_hull_meV_per_atom": 0, "magnetic_order": "ferromagnetic"}, "notes_on_the_results": {"notes": ["The plasma frequency is 5.30 eV in the ab plane and 4.94 along c, with a root mean square of 5.18.", "The resistivity times λ is 7.62 × 10⁻¹⁶ Ω m² in the ab plane and 8.41 along c, with a harmonic mean of 7.87.", "The mean plasma frequency is 4.30 eV for the majority spin and 2.89 eV for the minority spin, which add in squares. In these sums the two spins have 0.69 and 0.28 states per eV and atom, with root-mean-square velocities of 3.82 and 4.05 × 10⁵ m/s. With one relaxation time, the current's spin polarisation is 38%, in favour of the majority spin."]}, "run_times": {"this_property": ["r²SCAN single point with band energies (4 atoms, 3,456 k-points, bands at 128 k-points, spin-polarised): 36 s on 4 vCPUs (AMD EPYC).", "r²SCAN single point with band energies, 4 runs (4 atoms, 3,456 k-points, spin-polarised): from 14 s (bands at 765 k-points) to 17 s (bands at 320 k-points) on 16 vCPUs (AMD EPYC), summing to 61 s.", "BoltzTraP2, band interpolation and Boltzmann transport, 3 runs (4 atoms): from 13 s (15 bands, 128 irreducible k-points) to 18 s (16 bands, 765 irreducible k-points) on 4 vCPUs (AMD EPYC), summing to 46 s.", "Together these used 22 vCPU-minutes."]}}